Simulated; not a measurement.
{"formula": "Ba2CaLa", "space_group": "P4mm", "property": "relaxed structure and formation energy", "method": {"name": "r²SCAN", "program": "dft", "known_error": "On alloys and other crystals with few anions or none in our tests, it missed measured formation enthalpies by 0.05 eV per atom and volumes by 1.5% on average. Its competing phases and elements may have used any of our builds. Put on one zero, their energies agreed within 0.13 meV per atom in nine of ten, but about one magnetic run in fifty ended in another state."}, "notes": ["A learned potential took the relaxation's first steps, and DFT finished it. No distortion of lower symmetry was looked for, except any that an order of spins or orbitals brings, so the crystal may be unstable against one.", "The hull is built from a list of measured and predicted phases of these elements, in the same method. Most of those were relaxed by a learned potential and then loosely by DFT, which in a few left the potential's cell as it was.", "The states at the Fermi level are averaged over about 0.1 eV.", "A label such as Ba1 counts that element's sites, in the structure's order.", "r²SCAN can give a metal moments that are too large, or that the real one lacks, and can choose the wrong order."], "values": {"formation_energy_eV_per_atom": 0.082, "energy_above_hull_meV_per_atom": 82, "cohesive_energy_eV_per_atom": 2.44, "band_gap_eV": 0.0, "states_at_fermi_level_per_eV_per_atom": 0.4, "unenhanced_sommerfeld_coefficient_mJ_per_K2_per_mol_of_atoms": 0.95, "density_g_per_cm3": 3.56, "volume_Å3_per_atom": 52.96, "magnetic_order": "ferromagnetic", "kind_of_order_is_decided_in_this_method": true, "net_moment_μB_per_formula_unit": 0.83, "dimensions_of_bonding": 3, "is_polar": true, "nearest_neighbours_Å": {"Ca–La": 3.73, "Ba–La": 4.07, "Ba–Ca": 4.1}, "neighbours": {"Ba1": "4 La at 4.07 Å, 8 Ba (4 at 4.44 and 4 at 4.71 Å) and 1 Ca at 4.60 Å", "Ba2": "4 Ca at 4.10 Å, 8 Ba (4 at 4.44 and 4 at 4.71 Å) and 1 La at 4.65 Å", "Ca": "4 La at 3.73 Å, 5 Ba (4 at 4.10 and 1 at 4.60 Å) and 4 Ca at 4.44 Å", "La": "4 Ca at 3.73 Å, 4 Ba at 4.07 Å and 4 La at 4.44 Å"}, "lowest_mixture_of_other_formulas": [{"formula": "Ba", "share_of_atoms": 0.5}, {"formula": "Ca", "share_of_atoms": 0.25}, {"formula": "La", "share_of_atoms": 0.25}], "energy_above_that_mixture_meV_per_atom": 82}, "structure": {"cell": {"a": 4.439, "c": 10.753}, "sites": [["Ba", "1a", 0, 0, 0], ["Ba", "1b", 0.5, 0.5, 0.3265], ["Ca", "1a", 0, 0, 0.5721], ["La", "1b", 0.5, 0.5, 0.7594]], "relaxed_in": "r²SCAN", "before_relaxation": {"source": "a calculated one from the Alexandria database", "space_group": "P4mm", "cell": {"a": 4.37, "c": 10.582}, "sites": [["Ba", "1a", 0, 0, 0], ["Ba", "1b", 0.5, 0.5, 0.3115], ["Ca", "1a", 0, 0, 0.5582], ["La", "1b", 0.5, 0.5, 0.7485]]}}, "notes_on_the_results": {"notes": ["The formation energy is relative to bcc Ba, fcc Ca and double hcp La.", "Another structure of this formula, one built by analogy with a form of CaLaMg₂, in space group Fm-3m, lies 75 meV per atom above the crystal."]}, "run_times": {"relaxation_and_ground_state": ["The learned potential PET-MAD, first guess at the structure, which DFT may not use (4 atoms): 11 s on 4 vCPUs (Intel Xeon).", "r²SCAN single point, 10 runs: from 11 s (4 atoms, 144 k-points, light settings) to 66 s (8 atoms, 72 k-points, spin-polarised, light settings) on 4 vCPUs (Intel Xeon), summing to 6.5 min.", "r²SCAN single point (16 atoms, 64 k-points, spin-polarised, light settings): 73 s on 16 vCPUs (Intel Xeon).", "r²SCAN relaxation, 2 runs (4 atoms, 196 k-points, spin-polarised): 45 s (2 steps) and 2.7 min (9 steps) on 4 vCPUs (Intel Xeon).", "r²SCAN relaxation, 7 runs (spin-polarised): from 45 s (8 atoms, 108 k-points, 6 steps) to 5.1 min (16 atoms, 256 k-points, 5 steps) on 16 vCPUs, summing to 14 min.", "r²SCAN relaxation (16 atoms, 128 k-points, spin-polarised, 4 steps): 67 min on 16 vCPUs (Intel Xeon).", "r²SCAN single point (16 atoms, 128 k-points, spin-polarised): 23 min on 16 vCPUs (Intel Xeon).", "r²SCAN single point with band energies (4 atoms, 1,024 k-points, bands at 121 k-points, spin-polarised): 45 s on 16 vCPUs (Intel Xeon).", "Together these used 29 vCPU-hours."]}}